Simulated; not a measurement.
{"formula": "TlC3ON3", "space_group": "C2/c", "property": "elastic stiffness", "method": {"name": "r²SCAN, from the stresses under strains of about 1% with the atoms relaxed, at 0 K", "program": "dft", "known_error": "In our tests of r²SCAN on semiconductors and insulators without moments, the bulk modulus was typically 6% from the measured one (167 crystals), and the shear modulus 4%, mostly too high (57)."}, "notes": ["The constants are the independent ones, in Voigt's notation, with x along a and y in the plane of a and b.", "The first three moduli are a polycrystal's, as Hill's means of Reuss's and Voigt's bounds, and they give the sound speeds and the Debye temperature. The hydrostatic bulk modulus is a single crystal's, in the limit of zero pressure. The minimum conductivity is Cahill's estimate of what vibrations alone would carry in the same solid fully disordered, at high temperature, and isn't the crystal's.", "An elastically stable crystal can still have unstable vibrations.", "The values leave out spin–orbit coupling.", "The remaining notes are on the crystal's structure and ground state.", "The gap in r²SCAN is typically 20 to 30% too narrow, by our tests."], "values": {"bulk_modulus_GPa": 12.7, "shear_modulus_GPa": 7.2, "young_modulus_GPa": 18.1, "poisson_ratio": 0.26, "elastically_stable": true, "elastic_constants_GPa": {"C11": 24.0, "C12": 7.1, "C13": 4.7, "C22": 20.8, "C23": 12.3, "C33": 22.6, "C44": 10.0, "C55": 6.8, "C66": 6.6, "C15": -2.6, "C25": -0.3, "C35": -1.1, "C46": -1.4}, "density_g_per_cm3": 3.88, "hydrostatic_bulk_modulus_GPa": 12.5, "bulk_modulus_bounds_GPa": [12.5, 12.8], "shear_modulus_bounds_GPa": [6.7, 7.6], "universal_anisotropy_index": 0.64, "bulk_over_shear_modulus": 1.77, "young_moduli_along_x_y_z_GPa": [20.7, 13.1, 15.2], "linear_compressibilities_along_x_y_z_per_TPa": [31.9, 21.7, 26.7], "longitudinal_sound_speed_km_per_s": 2.39, "transverse_sound_speed_km_per_s": 1.36, "mean_sound_speed_km_per_s": 1.51, "debye_temperature_K": 178, "minimum_lattice_thermal_conductivity_W_per_m_K": 0.45}, "structure": {"cell": {"a": 15.444, "b": 8.208, "c": 10.583, "beta": 130.44}, "sites": [["Tl", "8f", 0.1642, 0.0604, 0.323], ["C", "8f", 0.0335, 0.2771, 0.9332], ["C", "8f", 0.0707, 0.3409, 0.6205], ["C", "8f", 0.1218, 0.4721, 0.7328], ["O", "8f", 0.0727, 0.1714, 0.4587], ["N", "8f", 0.1211, 0.2861, 0.562], ["N", "8f", 0.1198, 0.2229, 0.9822], ["N", "8f", 0.1616, 0.4173, 0.3225]], "relaxed_in": "r²SCAN", "starting_structure": "a measured one from the Crystallography Open Database"}, "ground_state": {"method": "r²SCAN", "program": "dft", "energy_above_hull_meV_per_atom": 579, "magnetic_order": "none"}, "run_times": {"this_property": ["r²SCAN relaxation in a fixed cell for the elastic constants, 9 runs (32 atoms, 45 k-points): from 10 s (1 step) to 45 s (7 steps) on 16 vCPUs, summing to 4.8 min."]}}